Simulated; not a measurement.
{"formula": "CuCo2Fe3(PO4)6", "space_group": "R3", "property": "band gap", "method": {"name": "HSE06, without phonons or spin–orbit coupling", "program": "dft", "known_error": "In our tests on 44 magnetic insulators of 3d metals, HSE06 missed the measured gap, mostly an edge of absorption, by 0.7 eV on average, and was usually too wide."}, "notes": ["The least direct gap is taken within one spin.", "HSE06 can hold up moments and open a false gap in a compound that is really a metal, as many with one d electron or a mixed valence are.", "Coordinates of k are in the reciprocal axes of the conventional cell.", "The remaining notes are on the crystal's structure and ground state.", "r²SCAN binds monovalent Cu in oxides too weakly against divalent Cu and the metal, by about 0.1 eV for each Cu atom in our test against measurement. So it makes Cu₂O unstable against CuO and Cu, though the real one is stable.", "r²SCAN+U can choose the wrong magnetic order, or give one to a crystal that really has none."], "caution": "The crystal's structure or ground state is in some doubt; see the notes after the results.", "structure": {"cell": {"a": 8.546, "c": 19.981}, "sites": [["Cu", "3a", 0, 0, 0.0019], ["Co", "3a", 0, 0, 0.1453], ["Co", "3a", 0, 0, 0.6448], ["Fe", "3a", 0, 0, 0.29], ["Fe", "3a", 0, 0, 0.4993], ["Fe", "3a", 0, 0, 0.7907], ["P", "9b", 0.0348, 0.6676, 0.0608], ["P", "9b", 0.0383, 0.3704, 0.5632], ["O", "9b", 0.0053, 0.2037, 0.9603], ["O", "9b", 0.0066, 0.1752, 0.5736], ["O", "9b", 0.0094, 0.8053, 0.4567], ["O", "9b", 0.0117, 0.8355, 0.0731], ["O", "9b", 0.1395, 0.6782, 0.9986], ["O", "9b", 0.1456, 0.4614, 0.501], ["O", "9b", 0.1652, 0.6747, 0.3832], ["O", "9b", 0.1677, 0.4856, 0.8835]], "relaxed_in": "r²SCAN+U (U = 2.3 eV on Co and 2.5 eV on Fe)", "starting_structure": "a calculated one from the Materials Project"}, "values": {"band_gap_eV": 1.65, "gap_type": "between opposite spins", "valence_top_at": "zone-boundary point k = (0.5, 0, 0.5)", "conduction_bottom_at": "Γ", "least_direct_gap_eV": 1.77, "least_direct_gap_at": "Γ", "sizes_of_the_largest_moments_within_atomic_spheres_μB": {"Fe": 4.0, "Co": 3.17, "Cu": 1.18}}, "ground_state": {"method": "r²SCAN+U", "program": "dft", "energy_above_hull_meV_per_atom": 84, "band_gap_eV": 0.42, "magnetic_order": "ferrimagnetic", "kind_of_order_is_decided_in_this_method": false}, "notes_on_the_results": {"notes": ["The valence top is in the majority spin, and the conduction bottom in the other.", "The remaining notes are on the crystal's structure and ground state.", "Against the structure on which the magnetic orders were first compared, the lowest one's relaxation strains the crystal by up to 2.2% and shifts atoms by up to 0.08 Å."]}, "run_times": {"this_property": ["HSE06 single point with band energies (36 atoms, 3×3×3 k-mesh, bands at 7 k-points, spin-polarised): 4.2 min on 16 vCPUs (AMD EPYC)."]}}